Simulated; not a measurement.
{"formula": "La10US16", "space_group": "P-4", "property": "orbital make-up of the electronic states", "method": {"name": "r²SCAN, with Löwdin's projections of the states", "program": "our DFT code", "known_error": "In our tests on 61 crystals, our DFT code and VASP agreed within 0.05 eV on a centre and 1 point on a share nine times in ten, but another choice of orbitals often changes a share by 10 to 60% of itself, and typically moves a centre by 0.1 eV, or by 0.3 for an early metal's d and 0.7 for a metal's p."}, "notes": ["Our DFT code projects the states on free atoms' orbitals, made orthogonal by Löwdin's method, and our own script averages over energy, so counts and shares are approximate.", "A shell's centre is the mean energy of the middle 80% of its filled states, over all its element's atoms, and its marks are the means around their 10% and 90% points. Its count includes its share of the bonds, so a formally empty shell has one too.", "Energies are from the Fermi level, and states are counted down to −12 eV, or −17 for La 5d, U 6d and S 3p. A shell may have gaps between its marks, so its centre is a mean and needn't be a level. Weight in a distant band can pull a mark far out, and the centre too.", "In reality the 5f states of U are much changed by spin–orbit coupling and by correlation, which are left out, so their figures are only a rough guide.", "Densities of states are of both spins, and are converged to about 5%, except beside narrow peaks and in dips. Those at the Fermi level are averaged over about 0.1 eV, so beside a steep edge they take in its tail.", "The rest of the states lies in shells that aren't named, such as most elements' outer s, or in no orbital, as between the atoms. Most metals' empty p shells aren't projected on, so their neighbours' counts and shares take in part of that weight.", "The d shells of La and U are wide enough to take in part of the neighbours' states, so their weight in the filled states and at the Fermi level can be too high.", "The f shell of La is empty in the free atom, so its count is mixed in from other states, and its weight in the filled states and at the Fermi level depends much on the projection.", "The remaining notes are on the crystal's structure and ground state.", "A partly filled 5f shell has several states in r²SCAN, and a calculation can end in one that is up to 0.1 eV per atom above the lowest, with another gap and another ranking of the magnetic orders. In our tests, r²SCAN's volumes for metals with moments on uranium ran from 4% too small to 7% too large.", "r²SCAN can give a metal moments that are too large, or that the real one lacks, and can choose the wrong order."], "caution": "The crystal's structure or ground state is in some doubt; see the notes after the results.", "structure": {"cell": {"a": 8.758, "c": 8.722}, "sites": [["La", "2g", 0, 0.5, 0.2415], ["La", "4h", 0.1362, 0.2562, 0.6183], ["La", "4h", 0.2577, 0.6223, 0.8547], ["U", "1a", 0, 0, 0], ["S", "4h", 0.0628, 0.3179, 0.9422], ["S", "4h", 0.0728, 0.1745, 0.2975], ["S", "4h", 0.1679, 0.5777, 0.54], ["S", "4h", 0.3156, 0.5793, 0.1794]], "relaxed_in": "r²SCAN", "starting_structure": "a calculated one from the Materials Project"}, "values": {"filled_shells": {"La 5d": {"electrons_per_atom": 1.7, "centre_eV": null, "lower_mark_eV": null, "upper_mark_eV": -2.8}, "La 4f": {"electrons_per_atom": 0.2, "centre_eV": -3.58, "lower_mark_eV": -5.0, "upper_mark_eV": -1.6}, "U 6d": {"electrons_per_atom": 1.9, "centre_eV": null, "lower_mark_eV": null, "upper_mark_eV": -3.3}, "U 5f": {"electrons_per_atom": 3.2, "centre_eV": -0.98, "lower_mark_eV": -3.0, "upper_mark_eV": -0.7}, "S 3p": {"electrons_per_atom": 4.6, "centre_eV": -4.25, "lower_mark_eV": -5.6, "upper_mark_eV": -3.0}}, "states_at_the_fermi_level_per_eV_per_atom": 0.33, "mean_states_per_eV_per_atom_in_ranges_from_the_fermi_level": {"−1.5 to 0 eV": 0.099, "−0.3 to 0 eV": 0.12, "0 to 0.3 eV": 0.73, "0 to 1.5 eV": 2.77}, "shares_at_the_fermi_level_percent": {"La 5d": 59, "La 4f": 18, "S 3p": 7, "U 5f": 6, "U 6d": 4, "the rest": 6}, "states_at_the_fermi_level_per_eV_per_atom_of_its_element": {"La 5d": 0.53, "La 4f": 0.16, "U 6d": 0.35, "U 5f": 0.58, "S 3p": 0.04}}, "ground_state": {"method": "r²SCAN", "program": "our DFT code", "energy_above_hull_meV_per_atom": 24, "magnetic_order": "ferromagnetic", "kind_of_order_is_decided_in_this_method": false}, "notes_on_the_results": {"notes": ["Part of La 5d lies far down, among the s bands, which pull its lower mark down to −12.9 eV, and can pull its centre too, which comes out at −5.26 eV, so neither is given as a value.", "Part of U 6d lies far down, among the s bands, which pull its lower mark down to −13.9 eV, and can pull its centre too, which comes out at −5.94 eV, so neither is given as a value.", "Within 1.5 eV of the Fermi level the density of states, per eV and atom and averaged over about 0.1 eV, is highest (10.48) at +1.45 eV. Unaveraged, it is under 0.002, as in a gap or a very light band, from about −2.53 to −0.98 eV.", "The remaining notes are on the crystal's structure and ground state.", "The ground state's moments on uranium are the spins alone, without the orbital moments that spin–orbit coupling brings. The real moments on uranium, and their order, may be quite different, and in many such metals they vanish.", "The magnetic order is undecided, since the lowest states are too close to rank with confidence.", "A distortion to a lower symmetry shifts atoms by up to 0.03 Å, which is averaged out in the structure that is given.", "The ground state's Fermi level lies about 0.3 eV above a gap of about 0.4 eV, with 1 electron between them for every 27 atoms. DFT can miss strong correlation in the 5f bands of uranium, so the real states at the Fermi level may be quite different."]}, "run_times": {"this_property": ["Our DFT code, r²SCAN single point with density of states (27 atoms, 4×4×4 k-mesh, 8×8×8 k-mesh for the density of states, spin-polarised): 8.5 min on 16 vCPUs (AMD EPYC)."]}}